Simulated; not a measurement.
{"formula": "BaSr2ZrO5", "space_group": "Immm", "property": "band gap", "method": {"name": "HSE06, without phonons or spin–orbit coupling, but for the values that name the coupling", "program": "dft"}, "notes": ["HSE06's band edges were sought on its k-mesh, at points where the ground state's bands lie at or near their edges, and where its own levels pointed to a narrower gap. So a place that symmetry doesn't fix is usually taken from those bands, and is only rough.", "Coordinates of k are in the reciprocal axes of the conventional cell."], "structure": {"cell": {"a": 4.08, "b": 6.102, "c": 11.984}, "sites": [["Ba", "2a", 0, 0, 0], ["Sr", "4j", 0.5, 0, 0.2838], ["Zr", "2c", 0.5, 0.5, 0], ["O", "2d", 0.5, 0, 0.5], ["O", "8l", 0, 0.2381, 0.3708]], "relaxed_in": "r²SCAN", "starting_structure": "a calculated one from the Alexandria database"}, "values": {"band_gap_eV": 4.57, "gap_type": "indirect", "valence_top_at": "near k = (0.2, 0, 1)", "conduction_bottom_at": "zone-boundary point k = (0, 0, 1)", "least_direct_gap_eV": 4.6, "least_direct_gap_at": "zone-boundary point k = (0, 0, 1)", "band_gap_with_spin_orbit_eV": 4.58}, "ground_state": {"method": "r²SCAN", "program": "dft", "energy_above_hull_meV_per_atom": 58, "band_gap_eV": 3.54, "magnetic_order": "none"}, "notes_on_the_results": {"notes": ["The gap with spin–orbit coupling is HSE06's, plus the 0.01 eV that the coupling adds to the gap in r²SCAN on this structure."], "on_the_method": {"known_error": "In our tests on crystals other than halides to which it gave 4 to 6 eV, HSE06 missed 14 measured band gaps by 0.4 eV on average, nearly always too narrow, and 28 edges of absorption by as much, either way."}}, "run_times": {"this_property": ["HSE06 single point with band energies (9 atoms, 45 k-points, bands at 5 k-points): 12 s on 16 vCPUs (AMD EPYC).", "r²SCAN+SOC single point with band energies (9 atoms, 72 k-points, with a search for the band edges over many further k-points): 9 s on 16 vCPUs (AMD EPYC).", "Together these used 5.6 vCPU-minutes.", "Of these, the runs added for a study of the band edges with spin–orbit coupling (methods run: r²SCAN+SOC) used 2.4 vCPU-minutes.", "A calculation may also rest on runs that weren't added for it."]}}